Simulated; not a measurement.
{"property": "hyperfine couplings of a paramagnetic defect, as ESR and ENDOR would see them", "host": "orthorhombic Si₂N₂O", "formula": "Si2N2O", "defect": "N on a site of O", "symbol": "N_O", "charge": 0, "spin_S": "1/2", "method": "Every coupling is calculated by DFT, and not measured, in the plane-wave PAW program VASP 6.6.1 (a patched build), with the tensors as in Szász, Hornos, Marsman and Gali (Phys. Rev. B 88, 075202). Each is under its method's name: the screened hybrid HSE06; DD-PBE0, an unscreened hybrid with a share of 1/ε∞ = 0.311 of exact exchange (with ε∞ from r²SCAN in our DFT code); the meta-GGA r²SCAN; or the GGA PBEsol. With less exact exchange a trapped carrier tends to spread further. The cell has 160 sites, on r²SCAN's lattice from our DFT code, with the Γ point alone, a cutoff of 400 eV and the PAW files N, O and Si_GW. The starting structure and the spin came from an earlier search over sites, shapes and spins, in r²SCAN and HSE06 in our DFT code. HSE06 relaxed it at that spin, aiming at forces under 0.05 eV/Å. Each method was then made self-consistent at that one structure and spin, from HSE06's orbitals. The contact term includes VASP's perturbative term for the core's polarisation at N and O, which VASP finds with a GGA's potential in every method. It leaves out the frozen core's polarisation at Si. The calculation is scalar-relativistic, with no spin–orbit coupling, and so has no g shift and no orbital term. It has no vibrations either. Nuclear spins, moments and abundances are from EasySpin's table, after Stone (IAEA INDC(NDS)-0658 and 0650).", "lab_check": "For nuclei other than transition-metal guests' own, the method passed its check against 73 measured couplings of 45 centres: HSE06's median error in a coupling's size was 7%, with 65 within 30%. DD-PBE0's was 7%, r²SCAN's 10% and PBEsol's 19%. HSE06's median error in 16 measured quadrupole couplings' sizes was 8%, and 58 of 71 centres had the point group of their source's model. Signs weren't checked, and many of the measured values were read from abstracts or from others' tables. Another 8 measured centres have no finished calculation.", "known_error": "In tests in HSE06 on a few centres, the largest coupling of the atom with the most spin changed by up to 7% in a cell twice as large (5 centres, in SiC, AlN, Si₃N₄ and HfO₂), by up to 3% with a higher cutoff and finer grids (9 centres), and by under 1% when relaxed further (10). In the first two of those tests, weaker couplings changed by up to 11% and 6%. All of those were at the Γ point. For five more centres in smaller cells of InGaZnO₄, In₂O₃ and ZnO, three of them at a mean-value point, the higher cutoff and finer grids changed none by over 4%. In narrower gaps the spin reaches further, and the errors are larger: for Se⁺ in Si, in PBEsol, 512 sites on a mesh changed the nearest Si's coupling by about 20%, and a weaker one by over a factor of two. Each PAW file was tested on a few small radicals or free ions, against all-electron X2C in PySCF in the same functional, with the coupling's operator by our own code. Each isotope below has VASP's error in a for the worst test with s-like spin, and for the worst with pure p or d spin, whose a comes from polarisation alone, where there was such a test. Those errors are percentages of the all-electron HSE06 value, and a positive one lies on the side away from zero. With p or d spin, much of r²SCAN's and PBEsol's difference from HSE06 in a is this error in the core's treatment, so b and the atoms' spins compare the functionals more fairly. The field gradients weren't tested in that way. Quadrupole couplings of B, Zn, Ga, Ge and In may be somewhat off. Searching 61 defects again, with three times the random moves, found a lower state at 7 of their 183 stable charges (4%).", "definitions": "Couplings are for H = S·A·I, with the state's whole spin S, and include the sign of the isotope's magnetic moment. The isotropic part a is the contact term. The axial part b is half of the dipolar principal value of largest size, so an axial tensor has a + 2b along its axis and a − b across it. At g = 2, 28.0 MHz splits a line by 1 mT. Vzz is the electric field gradient's principal value of largest size, and η is |Vxx − Vyy|/|Vzz|. In the methods other than HSE06, b and Vzz are from the principal values whose axes lie nearest to HSE06's. An atom's spin is the net spin, in electrons, of all the space that is nearer to it than to any other atom, so a vacancy's is shared among its neighbours. The parts by angular momentum are those within its PAW sphere, which misses much of a diffuse orbital and can take in some of a neighbour's. Places are in Å from the defect's middle. They and the axes are in the Cartesian frame of the primitive cell below. A small v is a vacancy.", "structure_in_HSE06": {"in_words": "One N lies on a 2-fold site of O, with 2 Si at 1.70 Å.", "atoms_as_element_x_y_z_spin": ["N 0.00 0.00 0.00 0.83", "Si -1.62 -0.22 -0.43 0.00", "Si 1.63 -0.22 -0.43 0.00"]}, "spin_on_all_atoms_by_element": {"HSE06": {"N": 0.98, "O": 0.01, "Si": 0.01}, "DD-PBE0": {"N": 0.98, "O": 0.01, "Si": 0.01}, "r²SCAN": {"N": 0.98, "O": 0.01, "Si": 0.0}, "PBEsol": {"N": 0.96, "O": 0.02, "Si": 0.02}}, "isotopes": {"¹⁴N": {"I": "1", "γ/2π_MHz/T": 3.078, "Q_barn": 0.02044, "natural_abundance_percent": 99.632, "tests_on_radicals": {"with s-like spin": {"all_electron_a_in_HSE06_MHz": 127, "VASP's_error_percent": {"HSE06": 2, "r²SCAN": 13, "PBEsol": 5}}, "with pure p spin": {"all_electron_a_in_HSE06_MHz": 26.2, "VASP's_error_percent": {"HSE06": 6, "r²SCAN": 67, "PBEsol": 22}}, "VASP's_error_in_b_in_HSE06_percent": 3}}, "²⁹Si": {"I": "1/2", "γ/2π_MHz/T": -8.465, "natural_abundance_percent": 4.6832, "tests_on_radicals": {"with s-like spin": {"all_electron_a_in_HSE06_MHz": -416, "VASP's_error_percent": {"HSE06": 1, "r²SCAN": -5, "PBEsol": 2}}, "with pure p spin": {"all_electron_a_in_HSE06_MHz": -145, "VASP's_error_percent": {"HSE06": 3, "r²SCAN": -15, "PBEsol": 8}}, "VASP's_error_in_b_in_HSE06_percent": -1}}, "¹⁷O": {"I": "5/2", "γ/2π_MHz/T": -5.774, "Q_barn": -0.0256, "natural_abundance_percent": 0.038, "tests_on_radicals": {"with s-like spin": {"all_electron_a_in_HSE06_MHz": -275, "VASP's_error_percent": {"HSE06": 3, "r²SCAN": 15, "PBEsol": 6}}, "with pure p spin": {"all_electron_a_in_HSE06_MHz": -58.8, "VASP's_error_percent": {"HSE06": 5, "r²SCAN": 69, "PBEsol": 19}}, "VASP's_error_in_b_in_HSE06_percent": 2}}}, "about_the_shells": "No symmetry was imposed on the runs. The approximate point group has those of the crystal's operations that keep the nearby atoms within 0.07 Å (0.2 Å in a flexible network, if its bonds match), and the main spins and their couplings within 15%, in HSE06 or on a mesh if one was run. Spins and tensors are averaged over it, since the supercell and its k-point often have less symmetry than the defect. Where they split like nuclei by more than that, the group found is too low. A shell is the nuclei of one element that lie about as far from the defect's middle and whose principal values match within about 5% of the largest, by symmetry or by chance. Its values are their mean, and its place, neighbours and axis are those of one of them. Only the defect's own atoms, those with the most spin and the most strongly coupled are given, and none that lies nearly as close to the defect's image in the next cell. The values are for one frozen structure, whose spin can be gathered on fewer atoms than ESR finds. A real centre that hops or tunnels between like distortions shows their average, and one on another of the host's sites may differ.", "approximate_point_group": "Cs", "shells": [{"nucleus": "¹⁴N", "count": 1, "role": "the defect's own and the one with the most spin in HSE06", "place_Å": "0.00 0.00 0.00", "neighbours": "2 Si at 1.70 Å", "spin_on_each_atom": {"HSE06": 0.825, "DD-PBE0": 0.843, "r²SCAN": 0.791, "PBEsol": 0.695}, "spin_in_its_sphere_in_HSE06": {"s": 0.019, "p": 0.521}, "isotropic_a_MHz": {"HSE06": 25.9, "DD-PBE0": 27.1, "r²SCAN": 48.1, "PBEsol": 18.4}, "core's_part_of_a_in_HSE06_MHz": -37.5, "axial_b_MHz": {"HSE06": 37.9, "DD-PBE0": 38.6, "r²SCAN": 37.0, "PBEsol": 31.7}, "principal_values_in_HSE06_MHz": [102, -12.7, -11.4], "axis_of_b_in_HSE06": "0.00 1.00 -0.04", "quadrupole_coupling_eQVzz/h_MHz": {"HSE06": 5.48, "DD-PBE0": 5.6, "r²SCAN": 5.24, "PBEsol": 4.44}, "η_in_HSE06": 0.51}, {"nucleus": "²⁹Si", "count": 2, "place_Å": "1.63 -0.22 -0.43", "from_the_nearest_atom_with_the_most_spin_Å": 1.7, "neighbours": "4 N at 1.70 to 1.72 Å", "spin_on_each_atom": {"HSE06": 0.002, "DD-PBE0": 0.002, "r²SCAN": -0.002, "PBEsol": 0.002}, "spin_in_its_sphere_in_HSE06": {"s": -0.004, "p": -0.009, "d": 0.007}, "isotropic_a_MHz": {"HSE06": 32.7, "DD-PBE0": 34.2, "r²SCAN": 33.7, "PBEsol": 25.9}, "axial_b_MHz": {"HSE06": -0.94, "DD-PBE0": -0.92, "r²SCAN": -0.78, "PBEsol": -1.0}, "principal_values_in_HSE06_MHz": [34.0, 33.3, 30.8], "axis_of_b_in_HSE06": "0.88 0.36 -0.31"}, {"nucleus": "¹⁴N", "count": 2, "place_Å": "1.98 -1.73 0.32", "from_the_nearest_atom_with_the_most_spin_Å": 2.65, "neighbours": "3 Si at 1.72 Å", "spin_on_each_atom": {"HSE06": 0.051, "DD-PBE0": 0.047, "r²SCAN": 0.061, "PBEsol": 0.077}, "spin_in_its_sphere_in_HSE06": {"s": 0.004, "p": 0.037}, "isotropic_a_MHz": {"HSE06": 8.57, "DD-PBE0": 8.74, "r²SCAN": 9.79, "PBEsol": 7.68}, "core's_part_of_a_in_HSE06_MHz": -2.69, "axial_b_MHz": {"HSE06": 2.96, "DD-PBE0": 2.75, "r²SCAN": 3.49, "PBEsol": 4.04}, "principal_values_in_HSE06_MHz": [14.5, 5.65, 5.56], "axis_of_b_in_HSE06": "0.93 -0.21 0.30", "quadrupole_coupling_eQVzz/h_MHz": {"HSE06": -1.93, "DD-PBE0": -1.97, "r²SCAN": -1.75, "PBEsol": -1.57}, "η_in_HSE06": 0.07}, {"nucleus": "²⁹Si", "count": 2, "place_Å": "-2.88 -2.98 -0.45", "from_the_nearest_atom_with_the_most_spin_Å": 4.17, "neighbours": "1 O at 1.62 Å and 3 N at 1.72 Å", "spin_on_each_atom": {"HSE06": 0.003, "DD-PBE0": 0.003, "r²SCAN": 0.003, "PBEsol": 0.004}, "spin_in_its_sphere_in_HSE06": {"s": 0.001, "p": 0.001, "d": 0.001}, "isotropic_a_MHz": {"HSE06": -4.5, "DD-PBE0": -4.29, "r²SCAN": -4.62, "PBEsol": -4.92}, "axial_b_MHz": {"HSE06": -0.64, "DD-PBE0": -0.62, "r²SCAN": -0.68, "PBEsol": -0.69}, "principal_values_in_HSE06_MHz": [-5.79, -3.95, -3.76], "axis_of_b_in_HSE06": "0.18 0.78 0.60"}, {"nucleus": "¹⁴N", "count": 2, "place_Å": "2.53 1.04 0.31", "from_the_nearest_atom_with_the_most_spin_Å": 2.76, "neighbours": "3 Si at 1.72 to 1.73 Å", "spin_on_each_atom": {"HSE06": 0.028, "DD-PBE0": 0.025, "r²SCAN": 0.036, "PBEsol": 0.049}, "spin_in_its_sphere_in_HSE06": {"s": 0.001, "p": 0.021}, "isotropic_a_MHz": {"HSE06": 1.6, "DD-PBE0": 1.75, "r²SCAN": 2.23, "PBEsol": 0.97}, "core's_part_of_a_in_HSE06_MHz": -1.6, "axial_b_MHz": {"HSE06": 1.77, "DD-PBE0": 1.62, "r²SCAN": 2.22, "PBEsol": 2.71}, "principal_values_in_HSE06_MHz": [5.15, -0.24, -0.11], "axis_of_b_in_HSE06": "0.99 -0.12 0.04", "quadrupole_coupling_eQVzz/h_MHz": {"HSE06": -2.06, "DD-PBE0": -2.1, "r²SCAN": -1.89, "PBEsol": -1.74}, "η_in_HSE06": 0.05}, {"nucleus": "¹⁷O", "count": 2, "place_Å": "4.45 -2.66 -0.21", "from_the_nearest_atom_with_the_most_spin_Å": 5.19, "neighbours": "2 Si at 1.62 Å", "spin_on_each_atom": {"HSE06": 0.002, "DD-PBE0": 0.002, "r²SCAN": 0.003, "PBEsol": 0.005}, "spin_in_its_sphere_in_HSE06": {"p": 0.002}, "isotropic_a_MHz": {"HSE06": -2.44, "DD-PBE0": -2.23, "r²SCAN": -3.21, "PBEsol": -3.56}, "core's_part_of_a_in_HSE06_MHz": 0.24, "axial_b_MHz": {"HSE06": -0.41, "DD-PBE0": -0.37, "r²SCAN": -0.55, "PBEsol": -0.78}, "principal_values_in_HSE06_MHz": [-3.27, -2.05, -2.0], "axis_of_b_in_HSE06": "0.76 -0.47 -0.45", "quadrupole_coupling_eQVzz/h_MHz": {"HSE06": -5.31, "DD-PBE0": -5.35, "r²SCAN": -5.06, "PBEsol": -5.0}, "η_in_HSE06": 0.07}, {"nucleus": "²⁹Si", "count": 2, "place_Å": "1.57 -1.87 1.98", "from_the_nearest_atom_with_the_most_spin_Å": 3.14, "neighbours": "1 O at 1.62 Å and 3 N at 1.72 to 1.73 Å", "spin_on_each_atom": {"HSE06": 0.0, "DD-PBE0": 0.0, "r²SCAN": 0.0, "PBEsol": 0.0}, "isotropic_a_MHz": {"HSE06": 1.15, "DD-PBE0": 1.1, "r²SCAN": 1.75, "PBEsol": 1.98}, "axial_b_MHz": {"HSE06": -0.42, "DD-PBE0": -0.43, "r²SCAN": -0.4, "PBEsol": -0.34}, "principal_values_in_HSE06_MHz": [1.66, 1.47, 0.31], "axis_of_b_in_HSE06": "0.60 -0.49 0.63"}, {"nucleus": "²⁹Si", "count": 2, "place_Å": "-2.88 2.55 -0.45", "from_the_nearest_atom_with_the_most_spin_Å": 3.87, "neighbours": "1 O at 1.62 Å and 3 N at 1.72 to 1.73 Å", "spin_on_each_atom": {"HSE06": 0.0, "DD-PBE0": 0.0, "r²SCAN": 0.0, "PBEsol": 0.001}, "isotropic_a_MHz": {"HSE06": 1.28, "DD-PBE0": 1.23, "r²SCAN": 1.72, "PBEsol": 1.66}, "axial_b_MHz": {"HSE06": -0.3, "DD-PBE0": -0.3, "r²SCAN": -0.31, "PBEsol": -0.31}, "principal_values_in_HSE06_MHz": [1.59, 1.56, 0.68], "axis_of_b_in_HSE06": "0.83 -0.55 0.10"}], "agreement_between_methods": {"about": "Each is against HSE06. The overlap is 1 − Σ|s − s′|/Σ(|s| + |s′|) over all atoms, and is 1 where their spins are the same. The counts and the mean are over the shells above that have a principal value of 5 MHz or more in HSE06, and the mean is of the changes' sizes, in the principal value whose axis lies nearest to that of HSE06's largest.", "DD-PBE0": {"overlap_of_the_atoms'_spins": 0.98, "shells_with_the_same_sign_of_a": "5 of 5", "same_strongest_shell": true, "mean_change_in_the_largest_principal_value_percent": 3}, "r²SCAN": {"overlap_of_the_atoms'_spins": 0.96, "shells_with_the_same_sign_of_a": "5 of 5", "same_strongest_shell": true, "mean_change_in_the_largest_principal_value_percent": 14}, "PBEsol": {"overlap_of_the_atoms'_spins": 0.87, "shells_with_the_same_sign_of_a": "5 of 5", "same_strongest_shell": true, "mean_change_in_the_largest_principal_value_percent": 16}}, "host_crystal": {"space_group": "Cmc2_1", "primitive_cell_Å": ["0.0000 0.0000 4.8559", "4.4423 2.7505 0.0000", "-4.4423 2.7505 0.0000"], "supercell_matrix": [[-2, 2, 1], [-2, -2, -1], [0, -2, 1]], "nearest_image_Å": 13.5}, "run_times": ["a rough start in PBEsol or PBEsol+U, an HSE06 relaxation, and the couplings in HSE06 and then in the three other methods, in VASP (160 atoms): 2,114 s on 16 vCPUs (Intel Xeon)."]}